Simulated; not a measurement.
{"formula": "CaPtP2O7", "space_group": "Imma", "property": "electric field gradients and quadrupole couplings", "method": {"name": "r²SCAN", "program": "dft", "known_error": "In our tests on 74 crystals, 83 quadrupole couplings of various elements lay typically 10% from the measured ones, and within 25% four times in five, though small ones can be far off."}, "notes": ["The gradients are for atoms at rest. Vzz is the tensor's principal value of largest size. A coupling is the size of eQVzz/h, for the isotope's tabulated quadrupole moment Q (Stone, IAEA, INDC(NDS)-0833, 2021). A site's number counts its element's sites in the structure's order.", "Spin–orbit coupling is left out, which can move the gradients at and beside Pt. In our tests it moved some heavy elements' by next to nothing, and Bi's in Bi₂Se₃ by over half."], "caution": "Some of these results are doubtful; see the notes after them.", "structure": {"cell": {"a": 5.938, "b": 12.95, "c": 7.252}, "sites": [["Ca", "4a", 0, 0, 0], ["Pt", "4c", 0.25, 0.25, 0.25], ["P", "8h", 0, 0.1392, 0.561], ["O", "4e", 0, 0.25, 0.6608], ["O", "8h", 0, 0.0574, 0.7037], ["O", "16j", 0.2178, 0.1361, 0.4434]], "relaxed_in": "r²SCAN", "starting_structure": "a guess, made by putting other elements into another crystal's structure, and relaxing or resizing it with learned potentials"}, "values": {"sites": {"Ca": {"Vzz_1e21_V_per_m2": -4.29, "asymmetry": 0.13, "isotope": "43Ca", "quadrupole_coupling_size_MHz": 4.23, "highest_NQR_line_MHz": 0.905}, "Pt": {"Vzz_1e21_V_per_m2": null}, "P": {"Vzz_1e21_V_per_m2": 4.89, "asymmetry": 0.72}, "O1": {"Vzz_1e21_V_per_m2": 12.7, "asymmetry": 0.66, "Vzz_axis": "along b", "isotope": "17O", "quadrupole_coupling_size_MHz": 7.89, "highest_NQR_line_MHz": 2.21}, "O2": {"Vzz_1e21_V_per_m2": 8.25, "asymmetry": 0.11, "Vzz_axis": "towards a neighbouring P", "isotope": "17O", "quadrupole_coupling_size_MHz": 5.11, "highest_NQR_line_MHz": 1.53}, "O3": {"Vzz_1e21_V_per_m2": -10.6, "asymmetry": 0.88, "Vzz_axis": "at 89° to its shortest bond (to P)", "isotope": "17O", "quadrupole_coupling_size_MHz": 6.55, "highest_NQR_line_MHz": 1.77}}}, "ground_state": {"method": "r²SCAN", "program": "dft", "energy_above_hull_meV_per_atom": 9, "magnetic_order": "none"}, "notes_on_the_results": {"notes": ["In 10²¹ V/m², Vzz comes out as −37.0 (asymmetry 0.03) at Pt. That isn't given as a value, since it's what is left of large parts that cancel, on which our codes have disagreed.", "By Löwdin's projections, O1's p orbital along the axis of Vzz holds 1.48 electrons, and the two across it 1.80 each on average; O2's p orbital along the axis of Vzz holds 1.56 electrons, and the two across it 1.77 each on average; O3's p orbital along the axis of Vzz holds 1.84 electrons, and the two across it 1.60 each on average. These counts move charge from anions to cations, so they compare only between sites with like neighbours, and to about 0.03 electron. In our tests such counts followed large changes of a gradient, but not always those of about 10%.", "Where the asymmetry is near 1, Vzz's sign and axis say little.", "The remaining notes are on the crystal's structure and ground state.", "The crystal's relaxation began in space group Pnma with 44 atoms in the primitive cell, and ended within 0.03 Å of the higher symmetry of space group Imma.", "In our tests on compounds of Rh, Ir, Pd, Pt or Au with oxygen or a halogen, so narrow a gap in r²SCAN was typically 45 to 65% narrower than HSE06's, which may itself be too wide."]}, "run_times": {"this_property": ["r²SCAN single point with electric field gradients (22 atoms, 135 k-points): 16 s on 4 vCPUs (AMD EPYC).", "r²SCAN single point (22 atoms, 135 k-points): 18 s on 4 vCPUs (AMD EPYC).", "Together these used 2.3 vCPU-minutes."]}}